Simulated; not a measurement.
{"formula": "AlAs", "space_group": "F-43m", "property": "point defect", "of": {"defect": "N on As's site"}, "method": {"name": "HSE06 supercell at one k-point, with the atoms relaxed from where r²SCAN left them after a search in PBEsol, and corrected for its size, with r²SCAN's changes of energy in a larger supercell of 128 atoms", "program": "VASP 6.6.1, with our DFT code for the band gap and the permittivities, and pydefect 0.10.1 for the correction", "known_error": "This sort of defect wasn't checked systematically, but donors' levels deeper than 0.1 eV were 0.3 eV from measured ones on average, and anion vacancies' 0.5 eV; those tests had no larger supercell and no relaxation in the hybrid."}, "notes": ["Charges from +2 to −2 were calculated, in a supercell of 54 atoms whose images lie 12.0 Å apart. There, at one mean-value k-point, away from Γ, VASP relaxed twelve defect structures with PBEsol, and then, with r²SCAN, the best at each charge that the defect held. A relaxation stops, often at its first step in the second functional, once it is predicted to gain under 4 meV more in the first or 8 meV in the second, and that gain is counted. One that runs out of steps may have up to 50 meV left. The size correction (after Kumagai and Oba) uses a static permittivity of 10.2.", "An electron that might trap itself beside it wasn't sought. Only the nearest neighbours are listed, so longer bonds may be left out.", "The remaining notes are on the crystal's structure and ground state.", "The gap in r²SCAN is typically 20 to 30% too narrow, by our tests."], "structure": {"cell": {"a": 5.678}, "sites": [["Al", "4a", 0, 0, 0], ["As", "4c", 0.25, 0.25, 0.25]], "relaxed_in": "r²SCAN", "starting_structure": "a measured one from the Crystallography Open Database"}, "values": {"host_band_gap_eV": 2.09, "stable_charges": [0], "transition_levels": []}, "ground_state": {"method": "r²SCAN", "program": "our DFT code", "energy_above_hull_meV_per_atom": 0, "magnetic_order": "none"}, "notes_on_the_results": {"notes": ["VASP then relaxed the perfect cell and three of the defect's structures in HSE06, on the same lattice. The perfect cell's atoms hardly moved. The valence-band top is the perfect cell's highest level, moved by r²SCAN's step from its k-point to the true top, and the gap of 2.1 eV is HSE06's by our DFT code.", "With r²SCAN, VASP also relaxed the states that are stable or nearly so in a larger supercell, of 128 atoms whose images lie 16.1 Å apart, and corrected them likewise. That changed their energies by −0.23 eV at 0 and −0.17 eV at −1. HSE06 wasn't run in that cell, and its energies at those charges are given the same changes.", "The defect is neutral at every Fermi level, with no level found in the gap. No positive state was found to be stable in the gap. No negative state was found to be stable in the gap (though the crossing (0/−1) lies only 0.20 eV inside the conduction band).", "Counting from the valence-band top, the study from r²SCAN's energies, in the same gap, has no level in the gap.", "At a charge of 0, it has 4 Al at 2.05 Å, where As had 4 Al at 2.46 Å.", "The defect's own relaxation in HSE06 gained 0.00 eV at 0, 0.00 eV at −1 and 0.01 eV at −2."]}, "run_times": {"this_property": ["Our DFT code, r²SCAN single point (2 atoms, 6×6×6 k-mesh): 4 s on 4 vCPUs (AMD EPYC).", "Our DFT code, HSE06 single point with band energies (2 atoms, 6×6×6 k-mesh, bands at 1 k-point): 5 s on 16 vCPUs (AMD EPYC).", "Our DFT code, r²SCAN single point with band energies (2 atoms, 7×7×7 k-mesh, bands at 4 k-points): 5 s on 4 vCPUs (AMD EPYC).", "Our DFT code, r²SCAN DFPT Γ-point phonons, permittivity and Born charges with their ground state (2 atoms, 7×7×7 k-mesh, 7×7×7 k-mesh for the density and further k-points of its own for the field's response): 6 s on 4 vCPUs (AMD EPYC).", "pydefect, finite-size charge corrections, 16 runs: 2 to 3 s each on 4 vCPUs (Intel Xeon), summing to 33 s.", "Its runs, timed or not, include those on the perfect crystal, and the semilocal search for the defect's structures."]}}